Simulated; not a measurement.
{"formula": "In2SnBi", "space_group": "P4/mmm", "property": "orbital make-up of the electronic states", "method": {"name": "r²SCAN+rVV10, with Löwdin's projections of the states", "program": "our DFT code", "known_error": "In our tests on 61 crystals, our DFT code and VASP agreed within 0.05 eV on a centre and 1 point on a share nine times in ten, but another choice of orbitals often changes a share by 10 to 60% of itself, and typically moves a centre by 0.1 eV, or by 0.3 for an early metal's d and 0.7 for a metal's p."}, "notes": ["Our DFT code projects the states on free atoms' orbitals, made orthogonal by Löwdin's method, and our own script averages over energy, so counts and shares are approximate.", "A shell's centre is the mean energy of the middle 80% of its filled states, over all its element's atoms, and its marks are the means around their 10% and 90% points. Its count includes its share of the bonds, so a formally empty shell has one too.", "Energies are from the Fermi level, and states are counted down to −17 eV. A shell may have gaps between its marks, so its centre is a mean and needn't be a level. Weight in a distant band can pull a mark far out, and the centre too.", "Densities of states are of both spins, and are converged to about 5%, except beside narrow peaks and in dips. Those at the Fermi level are averaged over about 0.1 eV, so beside a steep edge they take in its tail.", "The rest of the states lies in shells that aren't named, such as most elements' outer s, or in no orbital, as between the atoms.", "These states are calculated without spin–orbit coupling, which would split Bi 6p, In 5p and Sn 5p."], "values": {"filled_shells": {"In 5s": {"electrons_per_atom": 1.5, "centre_eV": -4.41, "lower_mark_eV": -8.0, "upper_mark_eV": -0.9}, "In 5p": {"electrons_per_atom": 1.6, "centre_eV": null, "lower_mark_eV": null, "upper_mark_eV": -0.7}, "Sn 5s": {"electrons_per_atom": 1.6, "centre_eV": -6.55, "lower_mark_eV": -8.9, "upper_mark_eV": -2.0}, "Sn 5p": {"electrons_per_atom": 2.3, "centre_eV": -3.02, "lower_mark_eV": -7.4, "upper_mark_eV": -0.5}, "Bi 6s": {"electrons_per_atom": 1.8, "centre_eV": -10.69, "lower_mark_eV": -12.0, "upper_mark_eV": -4.6}, "Bi 6p": {"electrons_per_atom": 3.0, "centre_eV": -2.92, "lower_mark_eV": -6.9, "upper_mark_eV": -0.6}}, "states_at_the_fermi_level_per_eV_per_atom": 0.47, "mean_states_per_eV_per_atom_in_ranges_from_the_fermi_level": {"−1.5 to 0 eV": 0.48, "−0.3 to 0 eV": 0.45, "0 to 0.3 eV": 0.51, "0 to 1.5 eV": 0.51}, "shares_at_the_fermi_level_percent": {"Bi 6p": 28, "In 5p": 26, "Sn 5p": 23, "In 5s": 14, "Sn 5s": 4, "Bi 6s": 2, "the rest": 3}, "states_at_the_fermi_level_per_eV_per_atom_of_its_element": {"In 5s": 0.14, "In 5p": 0.25, "Sn 5s": 0.08, "Sn 5p": 0.42, "Bi 6s": 0.032, "Bi 6p": 0.52}}, "structure": {"cell": {"a": 5.063, "c": 4.309}, "sites": [["In", "2e", 0, 0.5, 0.5], ["Sn", "1a", 0, 0, 0], ["Bi", "1c", 0.5, 0.5, 0]], "relaxed_in": "r²SCAN+rVV10", "starting_structure": "a calculated one from the Alexandria database"}, "ground_state": {"method": "r²SCAN+rVV10", "program": "our DFT code", "energy_above_hull_meV_per_atom": 108, "magnetic_order": "none"}, "notes_on_the_results": {"notes": ["Part of In 5p lies far down, among the s bands, which pull its lower mark down to −10.6 eV, and can pull its centre too, which comes out at −4.14 eV, so neither is given as a value.", "Within 1.5 eV of the Fermi level the density of states, per eV and atom and averaged over about 0.1 eV, is highest (0.58) at the upper end of that range. Within 1.5 eV of the Fermi level it is lowest (0.44) at +0.45 eV."]}, "run_times": {"this_property": ["Our DFT code, r²SCAN+rVV10 single point with density of states (4 atoms, 392 k-points, 2,535-point k-mesh for the density of states): 35 s on 4 vCPUs (Intel Xeon)."]}}